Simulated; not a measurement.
{"formula": "Nb3SeI3Br4", "space_group": "P3m1", "property": "electric field gradients and quadrupole couplings", "method": {"name": "r²SCAN+rVV10", "program": "dft", "known_error": "In our tests on 74 crystals, 83 quadrupole couplings of various elements lay typically 10% from the measured ones, and within 25% four times in five, though small ones can be far off."}, "notes": ["The gradients are for atoms at rest. Vzz is the tensor's principal value of largest size. A coupling is the size of eQVzz/h, for the isotope's tabulated quadrupole moment Q (Stone, IAEA, INDC(NDS)-0833, 2021). A site's number counts its element's sites in the structure's order.", "Spin–orbit coupling is left out, which can move the gradients at and beside I. In our tests it moved some heavy elements' by next to nothing, and Bi's in Bi₂Se₃ by over half."], "caution": "Some of these results are doubtful; see the notes after them.", "values": {"sites": {"Nb": {"Vzz_1e21_V_per_m2": -8.14, "asymmetry": 0.05, "isotope": "93Nb", "quadrupole_coupling_size_MHz": 63.0, "highest_NQR_line_MHz": 10.5}, "Se": {"Vzz_1e21_V_per_m2": -3.76, "asymmetry": 0.0}, "I": {"Vzz_1e21_V_per_m2": -27.3, "asymmetry": 0.89, "isotope": "127I", "quadrupole_coupling_size_MHz": 454, "highest_NQR_line_MHz": 122}, "Br1": {"Vzz_1e21_V_per_m2": -11.7, "asymmetry": 0.0, "Vzz_axis": "along c", "isotope": "79Br", "quadrupole_coupling_size_MHz": 87.2, "highest_NQR_line_MHz": 43.6}, "Br2": {"Vzz_1e21_V_per_m2": -12.2, "asymmetry": 0.47, "Vzz_axis": "at 88° to its shortest bond (to Nb)", "isotope": "79Br", "quadrupole_coupling_size_MHz": 91.2, "highest_NQR_line_MHz": 47.3}}}, "structure": {"cell": {"a": 7.386, "c": 6.589}, "sites": [["Nb", "3d", 0.1319, 0.8681, 0], ["Se", "1a", 0, 0, 0.2837], ["I", "3d", 0.5023, 0.4977, 0.2424], ["Br", "1b", "1/3", "2/3", 0.7967], ["Br", "3d", 0.8334, 0.1666, 0.746]], "relaxed_in": "r²SCAN+rVV10", "starting_structure": "a calculated one, made by putting other elements into a structure from the Materials Project or the Crystallography Open Database and relaxing it with the learned potential PET-OMat"}, "ground_state": {"method": "r²SCAN+rVV10", "program": "dft", "energy_above_hull_meV_per_atom": 14, "magnetic_order": "none"}, "notes_on_the_results": {"notes": ["By Löwdin's projections, Br1's p orbital along the axis of Vzz holds 1.86 electrons, and the two across it 1.76 each on average; Br2's p orbital along the axis of Vzz holds 1.80 electrons, and the two across it 1.69 each on average. These counts move charge from anions to cations, so they compare only between sites with like neighbours, and to about 0.03 electron. In our tests an imbalance of under 0.2 electron followed the gradient poorly.", "Where the asymmetry is near 1, Vzz's sign and axis say little.", "The remaining notes are on the crystal's structure and ground state.", "At its size, the gap in r²SCAN+rVV10 is typically 20 to 40% too narrow, by our tests, and can be under half the real one."]}, "run_times": {"this_property": ["r²SCAN+rVV10 single point with electric field gradients (11 atoms, 150 k-points): 53 s on 4 vCPUs (Intel Xeon).", "r²SCAN+rVV10 single point (11 atoms, 150 k-points): 66 s on 4 vCPUs (Intel Xeon).", "Together these used 7.9 vCPU-minutes."]}}